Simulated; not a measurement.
{"formula": "Zr2ZnIn5", "space_group": "Pbam", "property": "electric field gradients and quadrupole couplings", "method": {"name": "r²SCAN", "program": "dft", "known_error": "In our tests on 74 crystals, 83 quadrupole couplings of various elements lay typically 10% from the measured ones, and within 25% four times in five, though small ones can be far off."}, "notes": ["The gradients are for atoms at rest. Vzz is the tensor's principal value of largest size. A coupling is the size of eQVzz/h, for the isotope's tabulated quadrupole moment Q (Stone, IAEA, INDC(NDS)-0833, 2021). A site's number counts its element's sites in the structure's order.", "Spin–orbit coupling is left out, which can move the gradients at and beside In. In our tests it moved some heavy elements' by next to nothing, and Bi's in Bi₂Se₃ by over half."], "caution": "Some of these results are doubtful; see the notes after them.", "values": {"sites": {"Zr": {"Vzz_1e21_V_per_m2": null}, "Zn": {"Vzz_1e21_V_per_m2": 3.9, "asymmetry": 0.05, "isotope": "67Zn", "quadrupole_coupling_size_MHz": 11.5, "highest_NQR_line_MHz": 3.45}, "In1": {"Vzz_1e21_V_per_m2": 13.6, "asymmetry": 0.06, "Vzz_axis": "at 89° to its shortest bond (to Zr)", "isotope": "115In", "quadrupole_coupling_size_MHz": 253, "highest_NQR_line_MHz": 42.2}, "In2": {"Vzz_1e21_V_per_m2": 12.5, "asymmetry": 0.04, "Vzz_axis": "along c", "isotope": "115In", "quadrupole_coupling_size_MHz": 234, "highest_NQR_line_MHz": 39.0}, "In3": {"Vzz_1e21_V_per_m2": 13.1, "asymmetry": 0.03, "Vzz_axis": "at 45° to its shortest bond (to Zn)", "isotope": "115In", "quadrupole_coupling_size_MHz": 245, "highest_NQR_line_MHz": 40.9}}}, "structure": {"cell": {"a": 6.22, "b": 12.402, "c": 4.39}, "sites": [["Zr", "4g", 0.2459, 0.3747, 0], ["Zn", "2b", 0, 0, 0.5], ["In", "2d", 0, 0.5, 0.5], ["In", "4g", 0.2387, 0.1195, 0], ["In", "4h", 0.0032, 0.7551, 0.5]], "relaxed_in": "r²SCAN", "starting_structure": "a calculated one from the Alexandria database"}, "ground_state": {"method": "r²SCAN", "program": "dft", "energy_above_hull_meV_per_atom": 35, "magnetic_order": "none"}, "notes_on_the_results": {"notes": ["In 10²¹ V/m², Vzz comes out as −0.33 (asymmetry 0.99) at Zr. That isn't given as a value, since it changes much with the k-points.", "By Löwdin's projections, In1's p orbital along the axis of Vzz holds 0.64 electrons, and the two across it 0.81 each on average; In2's p orbital along the axis of Vzz holds 0.66 electrons, and the two across it 0.81 each on average; In3's p orbital along the axis of Vzz holds 0.63 electrons, and the two across it 0.79 each on average. These counts move charge from anions to cations, so they compare only between sites with like neighbours, and to about 0.03 electron. In our tests an imbalance of under 0.2 electron followed the gradient poorly.", "At Zn, a coarser mesh of k-points may change the gradient by up to a quarter, or by 0.04 × 10²¹ V/m² where it is small.", "Where the asymmetry is near 1, Vzz's sign and axis say little."]}, "run_times": {"this_property": ["r²SCAN single point with electric field gradients, 2 runs (16 atoms): 12 s (252 k-points) and 24 s (576 k-points) on 16 vCPUs (AMD EPYC).", "r²SCAN single point (16 atoms, 252 k-points): 21 s on 16 vCPUs (AMD EPYC).", "Together these used 15 vCPU-minutes."]}}